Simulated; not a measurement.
{"series": "Guests on Zn's site in ZnS (F-43m)", "what_changes": "the guest", "about": "These values are gathered from the members' own records, and the series may have further members that aren't given here. A pair of members is compared in the methods that have both. The methods disagree on it if two put it in opposite orders, each by more than any stated margin, and it's otherwise too close to tell if one is within that margin. Signs are counted likewise. A percentage is null where the mean size is within the margin. Agreement between methods doesn't show that they're right.", "quantities": [{"quantity": "the donor level, at which it stops being positive, in eV below the conduction-band bottom", "methods_and_checks": ["Each member is one guest atom in a supercell at one k-point, corrected for the cell's size, and usually by a larger cell in r²SCAN, which in narrow gaps has four. With VASP its structures were searched for in PBEsol and relaxed in r²SCAN, with rVV10 where that is named. The hybrids HSE06 and DD-RSH-CAM, in our DFT code, start mainly from those and from each other's, and r²SCAN's levels are set against HSE06's band edges, so the three aren't independent. Spin–orbit coupling is left out. Where an element has several sites, members may be on different ones. A value that isn't settled is left out, and the members' own records have further doubts. On 104 measured levels r²SCAN was 14% of the gap off on average, which passed our mark. It missed on 3d metals on a site and in Ge. On 105 measured levels HSE06 was 13% of the gap off on average, which passed our mark. It missed on 3d metals on a site, on interstitials and in Ge. On 98 measured levels DD-RSH-CAM was 16% of the gap off on average, which passed our mark. It missed on 3d metals on a site, on interstitials, in Ge, on single acceptors, on interstitial hydrogen and on 3d metals. The tests of the method as it's run here weren't blind: the calculation, and our rules for which values count, were refined after results on those cases had been seen, though nothing was fitted to them. In earlier blind tests against measurement, all three passed our mark on hydrogen and missed it on single donors, and r²SCAN passed it on 3d metals and missed it on single acceptors. A level in the gap is never negative, so the tally of signs says nothing here."], "members": [{"member": "Li", "note": "It is (+1/−1) in DD-RSH-CAM. None is counted, though there may be one, in r²SCAN.", "HSE06": 3.22, "DD-RSH-CAM": 3.54}, {"member": "Be", "note": "None was found in each method."}, {"member": "B", "note": "It isn't settled in r²SCAN.", "HSE06": 0.2, "DD-RSH-CAM": 0.39}, {"member": "C", "note": "It is (+1/−1) in DD-RSH-CAM.", "r²SCAN": 1.48, "HSE06": 1.28, "DD-RSH-CAM": 1.42}, {"member": "Na", "note": "It is (+1/−1) in r²SCAN and DD-RSH-CAM. A spread carrier makes it less sure in HSE06. It was also given starting structures that our other runs suggested, which other members may have lacked.", "r²SCAN": 3.15, "HSE06": 3.18, "DD-RSH-CAM": 3.41}, {"member": "Mg", "note": "None was found in each method."}, {"member": "Al", "note": "A hydrogen-like model gives it in each method.", "r²SCAN": 0.04, "HSE06": 0.04, "DD-RSH-CAM": 0.04}, {"member": "Si", "note": "It is (+2/0) in each method.", "r²SCAN": 1.05, "HSE06": 0.98, "DD-RSH-CAM": 1.22}, {"member": "P", "r²SCAN": 1.56, "HSE06": 1.47, "DD-RSH-CAM": 1.73}, {"member": "K", "note": "It is (+1/−1) in HSE06 and DD-RSH-CAM. It isn't settled in r²SCAN.", "HSE06": 2.71, "DD-RSH-CAM": 2.97}, {"member": "Ca", "note": "It is (+2/0) in DD-RSH-CAM. None was found in r²SCAN and HSE06.", "DD-RSH-CAM": 3.95}, {"member": "Sc", "note": "It rests on a trapped carrier's orbital in r²SCAN.", "r²SCAN": 0.74, "HSE06": 0.33, "DD-RSH-CAM": 0.51}, {"member": "Ti", "r²SCAN": 1.43, "HSE06": 1.49, "DD-RSH-CAM": 1.86}, {"member": "V", "r²SCAN": 1.45, "HSE06": 1.59, "DD-RSH-CAM": 2.04}, {"member": "Cr", "r²SCAN": 2.17, "HSE06": 2.49, "DD-RSH-CAM": 3.1}, {"member": "Mn", "note": "None was found in HSE06. None is counted, though there may be one, in r²SCAN. It isn't settled in DD-RSH-CAM."}, {"member": "Fe", "r²SCAN": 2.3, "HSE06": 2.71, "DD-RSH-CAM": 2.91}, {"member": "Co", "note": "None was found in HSE06 and DD-RSH-CAM. None is counted, though there may be one, in r²SCAN."}, {"member": "Ni", "note": "None was found in HSE06 and DD-RSH-CAM.", "r²SCAN": 2.9}, {"member": "Cu", "note": "None is counted, though there may be one, in each method."}, {"member": "Ga", "note": "It is (+1/−1) in DD-RSH-CAM. It isn't settled in r²SCAN and HSE06.", "DD-RSH-CAM": 0.32}, {"member": "Ge", "r²SCAN": 1.7, "HSE06": 1.66, "DD-RSH-CAM": 1.85}, {"member": "As", "r²SCAN": 1.42, "HSE06": 1.38, "DD-RSH-CAM": 1.66}, {"member": "Sr", "note": "None is counted, though there may be one, in r²SCAN. At a charge of +1 the larger supercell gave no usable energy for its lowest state.", "HSE06": 3.22, "DD-RSH-CAM": 3.48}, {"member": "Y", "note": "A hydrogen-like model gives it in r²SCAN and HSE06. A spread carrier makes it less sure in DD-RSH-CAM.", "r²SCAN": 0.04, "HSE06": 0.04, "DD-RSH-CAM": 0.08}, {"member": "Zr", "r²SCAN": 0.73, "HSE06": 0.67, "DD-RSH-CAM": 0.94}, {"member": "Nb", "r²SCAN": 0.65, "HSE06": 0.67, "DD-RSH-CAM": 0.95}, {"member": "Mo", "r²SCAN": 1.3, "HSE06": 1.41, "DD-RSH-CAM": 1.74}, {"member": "Ru", "r²SCAN": 1.91, "HSE06": 2.07, "DD-RSH-CAM": 2.77}, {"member": "Rh", "r²SCAN": 2.65, "HSE06": 2.9, "DD-RSH-CAM": 3.52}, {"member": "Pd", "r²SCAN": 2.67, "HSE06": 2.9, "DD-RSH-CAM": 3.36}, {"member": "Ag", "note": "None is counted, though there may be one, in r²SCAN.", "HSE06": 3.29, "DD-RSH-CAM": 3.71}, {"member": "Cd", "note": "None was found in each method."}, {"member": "In", "note": "It isn't settled in r²SCAN.", "HSE06": 0.18, "DD-RSH-CAM": 0.39}, {"member": "Sn", "r²SCAN": 1.52, "HSE06": 1.53, "DD-RSH-CAM": 1.8}, {"member": "Sb", "r²SCAN": 1.18, "HSE06": 1.14, "DD-RSH-CAM": 1.39}, {"member": "Ba", "r²SCAN": 3.03, "HSE06": 3.16, "DD-RSH-CAM": 3.4}, {"member": "Ce", "note": "It isn't settled in HSE06.", "r²SCAN": 0.27, "DD-RSH-CAM": 0.15}, {"member": "Gd", "note": "A hydrogen-like model gives it in r²SCAN and HSE06. Its 4f electrons are held in the core.", "r²SCAN": 0.04, "HSE06": 0.04, "DD-RSH-CAM": 0.07}, {"member": "Er", "note": "It is (+1/−1) in DD-RSH-CAM. A hydrogen-like model gives it in r²SCAN and HSE06. Its 4f electrons are held in the core.", "r²SCAN": 0.04, "HSE06": 0.04, "DD-RSH-CAM": 0.06}, {"member": "Hf", "r²SCAN": 0.37, "HSE06": 0.29, "DD-RSH-CAM": 0.54}, {"member": "Ta", "r²SCAN": 0.39, "HSE06": 0.43, "DD-RSH-CAM": 0.71}, {"member": "W", "r²SCAN": 1.03, "HSE06": 0.97, "DD-RSH-CAM": 1.29}, {"member": "Re", "r²SCAN": 1.05, "HSE06": 1.13, "DD-RSH-CAM": 1.74}, {"member": "Ir", "r²SCAN": 2.3, "HSE06": 2.44, "DD-RSH-CAM": 2.92}, {"member": "Pt", "r²SCAN": 2.46, "HSE06": 2.6, "DD-RSH-CAM": 2.98}, {"member": "Au", "note": "It isn't settled in r²SCAN.", "HSE06": 3.09, "DD-RSH-CAM": 3.47}, {"member": "Pb", "r²SCAN": 2.19, "HSE06": 2.18, "DD-RSH-CAM": 2.39}, {"member": "Bi", "r²SCAN": 0.92, "HSE06": 0.93, "DD-RSH-CAM": 1.24}], "agreement": {"margin": 0.05, "all methods": {"on_each_member's_sign": {"agree": 36, "disagree": 0, "too_close_to_tell": 4}, "on_each_pair's_order": {"agree": 705, "disagree": 23, "too_close_to_tell": 45}}, "HSE06 against DD-RSH-CAM": {"on_each_member's_sign": {"agree": 35, "disagree": 0, "too_close_to_tell": 4}, "on_each_pair's_order": {"agree": 691, "disagree": 12, "too_close_to_tell": 38}, "mean_difference": -0.296, "mean_absolute_difference_as_percent_of_the_mean_size": 15.7, "mean_absolute_difference_in_changes_between_members_as_percent_of_their_mean_size": 12.8}, "r²SCAN against DD-RSH-CAM": {"on_each_member's_sign": {"agree": 29, "disagree": 0, "too_close_to_tell": 4}, "on_each_pair's_order": {"agree": 475, "disagree": 19, "too_close_to_tell": 34}, "mean_difference": -0.32, "mean_absolute_difference_as_percent_of_the_mean_size": 20.4, "mean_absolute_difference_in_changes_between_members_as_percent_of_their_mean_size": 25.9}}}, {"quantity": "the acceptor level, at which it turns negative, in eV above the valence-band top", "methods_and_checks": ["Each member is one guest atom in a supercell at one k-point, corrected for the cell's size, and usually by a larger cell in r²SCAN, which in narrow gaps has four. With VASP its structures were searched for in PBEsol and relaxed in r²SCAN, with rVV10 where that is named. The hybrids HSE06 and DD-RSH-CAM, in our DFT code, start mainly from those and from each other's, and r²SCAN's levels are set against HSE06's band edges, so the three aren't independent. Spin–orbit coupling is left out. Where an element has several sites, members may be on different ones. A value that isn't settled is left out, and the members' own records have further doubts. On 104 measured levels r²SCAN was 14% of the gap off on average, which passed our mark. It missed on 3d metals on a site and in Ge. On 105 measured levels HSE06 was 13% of the gap off on average, which passed our mark. It missed on 3d metals on a site, on interstitials and in Ge. On 98 measured levels DD-RSH-CAM was 16% of the gap off on average, which passed our mark. It missed on 3d metals on a site, on interstitials, in Ge, on single acceptors, on interstitial hydrogen and on 3d metals. The tests of the method as it's run here weren't blind: the calculation, and our rules for which values count, were refined after results on those cases had been seen, though nothing was fitted to them. In earlier blind tests against measurement, all three passed our mark on hydrogen and missed it on single donors, and r²SCAN passed it on 3d metals and missed it on single acceptors. A level in the gap is never negative, so the tally of signs says nothing here."], "members": [{"member": "Li", "note": "It is (+1/−1) in DD-RSH-CAM. A hydrogen-like model gives it in HSE06. It rests on a trapped carrier's orbital in r²SCAN.", "r²SCAN": 0.21, "HSE06": 0.17, "DD-RSH-CAM": 0.55}, {"member": "Be", "note": "None was found in each method."}, {"member": "B", "note": "It isn't settled in r²SCAN.", "HSE06": 3.26, "DD-RSH-CAM": 3.79}, {"member": "C", "note": "It is (+1/−1) in DD-RSH-CAM.", "r²SCAN": 2.22, "HSE06": 2.27, "DD-RSH-CAM": 2.67}, {"member": "Na", "note": "It is (+1/−1) in r²SCAN and DD-RSH-CAM. A spread carrier makes it less sure in HSE06. It was also given starting structures that our other runs suggested, which other members may have lacked.", "r²SCAN": 0.23, "HSE06": 0.36, "DD-RSH-CAM": 0.68}, {"member": "Mg", "note": "None was found in each method."}, {"member": "Al", "note": "None was found in each method."}, {"member": "Si", "note": "None was found in HSE06. None is counted, though there may be one, in r²SCAN.", "DD-RSH-CAM": 4.06}, {"member": "P", "r²SCAN": 2.61, "HSE06": 2.61, "DD-RSH-CAM": 3.09}, {"member": "K", "note": "It is (+1/−1) in HSE06 and DD-RSH-CAM. It rests on a trapped carrier's orbital in r²SCAN.", "r²SCAN": 0.84, "HSE06": 0.66, "DD-RSH-CAM": 1.12}, {"member": "Ca", "note": "None was found in r²SCAN and HSE06. None is counted, though there may be one, in DD-RSH-CAM."}, {"member": "Sc", "note": "None is counted, though there may be one, in each method."}, {"member": "Ti", "note": "None was found in each method."}, {"member": "V", "note": "None was found in HSE06 and DD-RSH-CAM. None is counted, though there may be one, in r²SCAN."}, {"member": "Cr", "r²SCAN": 2.55, "HSE06": 2.68, "DD-RSH-CAM": 3.46}, {"member": "Mn", "note": "None was found in HSE06. None is counted, though there may be one, in r²SCAN. It isn't settled in DD-RSH-CAM."}, {"member": "Fe", "note": "None was found in DD-RSH-CAM.", "r²SCAN": 2.87, "HSE06": 3.21}, {"member": "Co", "note": "None was found in DD-RSH-CAM.", "r²SCAN": 2.74, "HSE06": 3.03}, {"member": "Ni", "r²SCAN": 2.27, "HSE06": 2.29, "DD-RSH-CAM": 3.89}, {"member": "Cu", "note": "It rests on a trapped carrier's orbital in r²SCAN.", "r²SCAN": 1.52, "HSE06": 1.08, "DD-RSH-CAM": 2.31}, {"member": "Ga", "note": "It is (+1/−1) in DD-RSH-CAM. It isn't settled in r²SCAN and HSE06.", "DD-RSH-CAM": 3.77}, {"member": "Ge", "note": "None was found in r²SCAN and HSE06.", "DD-RSH-CAM": 4.03}, {"member": "As", "r²SCAN": 2.71, "HSE06": 2.7, "DD-RSH-CAM": 3.15}, {"member": "Sr", "note": "None was found in HSE06 and DD-RSH-CAM. None is counted, though there may be one, in r²SCAN. At a charge of +1 the larger supercell gave no usable energy for its lowest state."}, {"member": "Y", "note": "A spread carrier makes it less sure in DD-RSH-CAM. None was found in r²SCAN and HSE06.", "DD-RSH-CAM": 4.04}, {"member": "Zr", "note": "None was found in each method."}, {"member": "Nb", "note": "None was found in each method."}, {"member": "Mo", "r²SCAN": 2.89, "HSE06": 2.9, "DD-RSH-CAM": 3.34}, {"member": "Ru", "r²SCAN": 2.2, "HSE06": 2.15, "DD-RSH-CAM": 2.73}, {"member": "Rh", "r²SCAN": 2.39, "HSE06": 2.34, "DD-RSH-CAM": 2.86}, {"member": "Pd", "r²SCAN": 1.81, "HSE06": 1.65, "DD-RSH-CAM": 2.08}, {"member": "Ag", "note": "It rests on a trapped carrier's orbital in r²SCAN.", "r²SCAN": 0.98, "HSE06": 0.67, "DD-RSH-CAM": 0.97}, {"member": "Cd", "note": "None was found in each method."}, {"member": "In", "note": "None is counted, though there may be one, in r²SCAN.", "HSE06": 3.25, "DD-RSH-CAM": 3.76}, {"member": "Sn", "note": "None was found in each method."}, {"member": "Sb", "r²SCAN": 2.97, "HSE06": 2.94, "DD-RSH-CAM": 3.37}, {"member": "Ba", "note": "None was found in each method."}, {"member": "La", "note": "None is counted, though there may be one, in r²SCAN. It isn't settled in HSE06 and DD-RSH-CAM."}, {"member": "Ce", "note": "None was found in r²SCAN and DD-RSH-CAM. None is counted, though there may be one, in HSE06."}, {"member": "Gd", "note": "None was found in r²SCAN and HSE06. Its 4f electrons are held in the core.", "DD-RSH-CAM": 4.05}, {"member": "Er", "note": "It is (+1/−1) in DD-RSH-CAM. None was found in r²SCAN and HSE06. Its 4f electrons are held in the core.", "DD-RSH-CAM": 4.03}, {"member": "Hf", "note": "None was found in each method."}, {"member": "Ta", "note": "None was found in each method."}, {"member": "W", "r²SCAN": 3.29, "HSE06": 3.14, "DD-RSH-CAM": 3.57}, {"member": "Re", "r²SCAN": 3.24, "HSE06": 3.32, "DD-RSH-CAM": 3.96}, {"member": "Ir", "r²SCAN": 2.56, "HSE06": 2.57, "DD-RSH-CAM": 3.09}, {"member": "Pt", "r²SCAN": 2.0, "HSE06": 1.95, "DD-RSH-CAM": 2.4}, {"member": "Au", "note": "It rests on a trapped carrier's orbital in r²SCAN.", "r²SCAN": 1.3, "HSE06": 1.06, "DD-RSH-CAM": 1.4}, {"member": "Pb", "note": "None is counted, though there may be one, in each method."}, {"member": "Bi", "r²SCAN": 3.13, "HSE06": 3.07, "DD-RSH-CAM": 3.49}], "agreement": {"margin": 0.05, "all methods": {"on_each_member's_sign": {"agree": 25, "disagree": 0}, "on_each_pair's_order": {"agree": 261, "disagree": 23, "too_close_to_tell": 12}}, "HSE06 against DD-RSH-CAM": {"on_each_member's_sign": {"agree": 23, "disagree": 0}, "on_each_pair's_order": {"agree": 230, "disagree": 14, "too_close_to_tell": 9}, "mean_difference": -0.55, "mean_absolute_difference_as_percent_of_the_mean_size": 20.5, "mean_absolute_difference_in_changes_between_members_as_percent_of_their_mean_size": 21.3}, "r²SCAN against DD-RSH-CAM": {"on_each_member's_sign": {"agree": 21, "disagree": 0}, "on_each_pair's_order": {"agree": 187, "disagree": 15, "too_close_to_tell": 8}, "mean_difference": -0.489, "mean_absolute_difference_as_percent_of_the_mean_size": 19.0, "mean_absolute_difference_in_changes_between_members_as_percent_of_their_mean_size": 26.9}}}, {"quantity": "formation energy from the elements at 0 K, with the Fermi level in mid-gap, in eV", "methods_and_checks": ["The guest comes from its element at 0 K, and any atom that it replaces returns to its own, so no compound limits their chemical potentials. The Fermi level is in the middle of HSE06's gap, and each method has its own lowest charge there. The elements have r²SCAN's structures and magnetic orders in each method, but for weak moments and moves worth under 0.05 eV, and any change that r²SCAN found in a larger supercell is added in each. Unless it's noted otherwise, the r²SCAN and rev-vdW-DF2 values are VASP's, shifted by our DFT code's difference from it on single points in r²SCAN. The HSE06 value comes from the same code and supercells as its levels, with no dispersion forces. The rev-vdW-DF2 value comes from single points in VASP on r²SCAN's structures and spins, at each charge within 0.5 eV of the lowest in r²SCAN. HSE06's and rev-vdW-DF2's formation energies haven't been checked against measurements."], "members": [{"member": "Li", "r²SCAN": -0.44, "HSE06": -0.31, "rev-vdW-DF2": -0.53}, {"member": "Be", "r²SCAN": -0.26, "HSE06": -0.28, "rev-vdW-DF2": -0.48}, {"member": "B", "r²SCAN": 2.35, "HSE06": 2.2, "rev-vdW-DF2": 1.95}, {"member": "C", "r²SCAN": 6.7, "HSE06": 6.68, "rev-vdW-DF2": 6.25}, {"member": "Na", "note": "It was also given starting structures that our other runs suggested, which other members may have lacked.", "r²SCAN": 0.43, "HSE06": 0.7, "rev-vdW-DF2": 0.52}, {"member": "Mg", "r²SCAN": -1.22, "HSE06": -1.05, "rev-vdW-DF2": -1.18}, {"member": "Al", "r²SCAN": -0.58, "HSE06": -0.57, "rev-vdW-DF2": -0.62}, {"member": "Si", "r²SCAN": 2.18, "HSE06": 2.1, "rev-vdW-DF2": 2.0}, {"member": "P", "r²SCAN": 4.2, "HSE06": 4.29, "rev-vdW-DF2": 3.63}, {"member": "K", "r²SCAN": 1.6, "HSE06": 1.93, "rev-vdW-DF2": 1.53}, {"member": "Ca", "r²SCAN": -1.57, "HSE06": -1.31, "rev-vdW-DF2": -1.5}, {"member": "Sc", "note": "HSE06's value rests on elemental Sc, and a hybrid is poorly suited to a metal with partly filled d bands.", "r²SCAN": -1.83, "HSE06": -1.78, "rev-vdW-DF2": -1.65}, {"member": "Ti", "note": "HSE06's value rests on elemental Ti, and a hybrid is poorly suited to a metal with partly filled d bands.", "r²SCAN": -0.26, "HSE06": -0.47, "rev-vdW-DF2": 0.02}, {"member": "V", "note": "HSE06's value rests on elemental V, and a hybrid is poorly suited to a metal with partly filled d bands.", "r²SCAN": 0.37, "HSE06": -0.21, "rev-vdW-DF2": 0.93}, {"member": "Cr", "note": "HSE06's value rests on elemental Cr, and a hybrid is poorly suited to a magnetic metal.", "r²SCAN": 1.06, "HSE06": 0.67, "rev-vdW-DF2": 1.57}, {"member": "Mn", "note": "HSE06's value rests on elemental Mn, and a hybrid is poorly suited to a magnetic metal.", "r²SCAN": -0.28, "HSE06": -0.84, "rev-vdW-DF2": 0.48}, {"member": "Fe", "note": "HSE06's value rests on elemental Fe, and a hybrid is poorly suited to a magnetic metal.", "r²SCAN": 1.11, "HSE06": 0.32, "rev-vdW-DF2": 1.47}, {"member": "Co", "note": "HSE06's value rests on elemental Co, and a hybrid is poorly suited to a magnetic metal.", "r²SCAN": 0.99, "HSE06": 0.08, "rev-vdW-DF2": 1.54}, {"member": "Ni", "note": "HSE06's value rests on elemental Ni, and a hybrid is poorly suited to a magnetic metal.", "r²SCAN": 1.42, "HSE06": 0.77, "rev-vdW-DF2": 1.78}, {"member": "Cu", "r²SCAN": 1.49, "HSE06": 1.37, "rev-vdW-DF2": 1.31}, {"member": "Ga", "r²SCAN": 0.47, "HSE06": 0.44, "rev-vdW-DF2": 0.45}, {"member": "Ge", "note": "The charge in mid-gap is 0 in r²SCAN, +1 in HSE06, 0 in rev-vdW-DF2.", "r²SCAN": 2.84, "HSE06": 2.9, "rev-vdW-DF2": 2.28}, {"member": "As", "r²SCAN": 3.62, "HSE06": 3.74, "rev-vdW-DF2": 3.06}, {"member": "Sr", "note": "At a charge of +1 the larger supercell gave no usable energy for its lowest state.", "r²SCAN": -1.02, "HSE06": -0.77, "rev-vdW-DF2": -0.94}, {"member": "Y", "note": "HSE06's value rests on elemental Y, and a hybrid is poorly suited to a metal with partly filled d bands.", "r²SCAN": -1.85, "HSE06": -1.73, "rev-vdW-DF2": -1.6}, {"member": "Zr", "note": "HSE06's value rests on elemental Zr, and a hybrid is poorly suited to a metal with partly filled d bands.", "r²SCAN": 0.01, "HSE06": 0.16, "rev-vdW-DF2": 0.21}, {"member": "Nb", "note": "HSE06's value rests on elemental Nb, and a hybrid is poorly suited to a metal with partly filled d bands.", "r²SCAN": 1.39, "HSE06": 1.39, "rev-vdW-DF2": 1.83}, {"member": "Mo", "note": "HSE06's value rests on elemental Mo, and a hybrid is poorly suited to a metal with partly filled d bands.", "r²SCAN": 3.05, "HSE06": 3.03, "rev-vdW-DF2": 3.45}, {"member": "Ru", "note": "HSE06's value rests on elemental Ru, and a hybrid is poorly suited to a metal with partly filled d bands.", "r²SCAN": 3.4, "HSE06": 3.0, "rev-vdW-DF2": 3.64}, {"member": "Rh", "note": "HSE06's value rests on elemental Rh, and a hybrid is poorly suited to a metal with partly filled d bands.", "r²SCAN": 2.54, "HSE06": 2.13, "rev-vdW-DF2": 2.87}, {"member": "Pd", "note": "The charge in mid-gap is 0 in r²SCAN, −1 in HSE06, 0 in rev-vdW-DF2. HSE06's value rests on elemental Pd, and a hybrid is poorly suited to a metal with partly filled d bands.", "r²SCAN": 2.77, "HSE06": 2.58, "rev-vdW-DF2": 2.76}, {"member": "Ag", "r²SCAN": 2.0, "HSE06": 2.03, "rev-vdW-DF2": 1.91}, {"member": "Cd", "r²SCAN": 0.52, "HSE06": 0.65, "rev-vdW-DF2": 0.59}, {"member": "In", "r²SCAN": 0.76, "HSE06": 0.9, "rev-vdW-DF2": 0.94}, {"member": "Sn", "note": "The charge in mid-gap is +1 in r²SCAN, +1 in HSE06, 0 in rev-vdW-DF2.", "r²SCAN": 2.64, "HSE06": 2.81, "rev-vdW-DF2": 2.37}, {"member": "Sb", "r²SCAN": 3.45, "HSE06": 3.6, "rev-vdW-DF2": 3.07}, {"member": "Ba", "r²SCAN": -0.42, "HSE06": -0.17, "rev-vdW-DF2": -0.41}, {"member": "La", "note": "HSE06's value rests on elemental La, and a hybrid is poorly suited to a metal with partly filled d bands.", "r²SCAN": -1.51, "HSE06": -1.36, "rev-vdW-DF2": -1.23}, {"member": "Ce", "r²SCAN": -1.42, "rev-vdW-DF2": -0.77}, {"member": "Gd", "note": "The 4f electrons of Gd are held in the core, in the metal too, which may move all these values alike by some tenths of an eV. Its 4f electrons are held in the core.", "r²SCAN": -1.71, "HSE06": -1.55, "rev-vdW-DF2": -1.39}, {"member": "Er", "note": "The 4f electrons of Er are held in the core, in the metal too, which may move all these values alike by some tenths of an eV. Its 4f electrons are held in the core.", "r²SCAN": -1.81, "HSE06": -1.64, "rev-vdW-DF2": -1.48}, {"member": "Hf", "note": "HSE06's value rests on elemental Hf, and a hybrid is poorly suited to a metal with partly filled d bands.", "r²SCAN": 0.0, "HSE06": 0.14, "rev-vdW-DF2": 0.22}, {"member": "Ta", "note": "HSE06's value rests on elemental Ta, and a hybrid is poorly suited to a metal with partly filled d bands.", "r²SCAN": 2.04, "HSE06": 2.12, "rev-vdW-DF2": 2.4}, {"member": "W", "note": "HSE06's value rests on elemental W, and a hybrid is poorly suited to a metal with partly filled d bands.", "r²SCAN": 4.04, "HSE06": 4.13, "rev-vdW-DF2": 4.09}, {"member": "Re", "note": "HSE06's value rests on elemental Re, and a hybrid is poorly suited to a metal with partly filled d bands.", "r²SCAN": 4.17, "HSE06": 4.13, "rev-vdW-DF2": 4.23}, {"member": "Ir", "note": "HSE06's value rests on elemental Ir, and a hybrid is poorly suited to a metal with partly filled d bands.", "r²SCAN": 3.64, "HSE06": 3.43, "rev-vdW-DF2": 3.87}, {"member": "Pt", "note": "HSE06's value rests on elemental Pt, and a hybrid is poorly suited to a metal with partly filled d bands.", "r²SCAN": 3.19, "HSE06": 3.07, "rev-vdW-DF2": 3.19}, {"member": "Au", "r²SCAN": 2.68, "HSE06": 2.71, "rev-vdW-DF2": 2.55}, {"member": "Pb", "r²SCAN": 2.28, "HSE06": 2.58, "rev-vdW-DF2": 2.2}, {"member": "Bi", "r²SCAN": 2.92, "HSE06": 3.16, "rev-vdW-DF2": 2.68}], "agreement": {"margin": 0.1, "all methods": {"on_each_member's_sign": {"agree": 44, "disagree": 2, "too_close_to_tell": 4}, "on_each_pair's_order": {"agree": 1098, "disagree": 63, "too_close_to_tell": 64}}, "rev-vdW-DF2 against r²SCAN": {"on_each_member's_sign": {"agree": 46, "disagree": 1, "too_close_to_tell": 3}, "on_each_pair's_order": {"agree": 1142, "disagree": 28, "too_close_to_tell": 55}, "mean_difference": 0.0784, "mean_absolute_difference_as_percent_of_the_mean_size": 13.8, "mean_absolute_difference_in_changes_between_members_as_percent_of_their_mean_size": 15.8}, "HSE06 against r²SCAN": {"on_each_member's_sign": {"agree": 45, "disagree": 1, "too_close_to_tell": 3}, "on_each_pair's_order": {"agree": 1093, "disagree": 23, "too_close_to_tell": 60}, "mean_difference": -0.0339, "mean_absolute_difference_as_percent_of_the_mean_size": 10.9, "mean_absolute_difference_in_changes_between_members_as_percent_of_their_mean_size": 13.4}}}, {"quantity": "its charge with the Fermi level in mid-gap", "methods_and_checks": ["Each member is one guest atom in a supercell at one k-point, corrected for the cell's size, and usually by a larger cell in r²SCAN, which in narrow gaps has four. With VASP its structures were searched for in PBEsol and relaxed in r²SCAN, with rVV10 where that is named. The hybrids HSE06 and DD-RSH-CAM, in our DFT code, start mainly from those and from each other's, and r²SCAN's levels are set against HSE06's band edges, so the three aren't independent. Spin–orbit coupling is left out. Where an element has several sites, members may be on different ones. A value that isn't settled is left out, and the members' own records have further doubts. On 104 measured levels r²SCAN was 14% of the gap off on average, which passed our mark. It missed on 3d metals on a site and in Ge. On 105 measured levels HSE06 was 13% of the gap off on average, which passed our mark. It missed on 3d metals on a site, on interstitials and in Ge. On 98 measured levels DD-RSH-CAM was 16% of the gap off on average, which passed our mark. It missed on 3d metals on a site, on interstitials, in Ge, on single acceptors, on interstitial hydrogen and on 3d metals. The tests of the method as it's run here weren't blind: the calculation, and our rules for which values count, were refined after results on those cases had been seen, though nothing was fitted to them. In earlier blind tests against measurement, all three passed our mark on hydrogen and missed it on single donors, and r²SCAN passed it on 3d metals and missed it on single acceptors. In the tallies, a charge of 0 or two equal charges count as too close to tell."], "members": [{"member": "Li", "r²SCAN": -1.0, "HSE06": -1.0, "DD-RSH-CAM": -1.0}, {"member": "Be", "r²SCAN": 0.0, "HSE06": 0.0, "DD-RSH-CAM": 0.0}, {"member": "B", "r²SCAN": 1.0, "HSE06": 1.0, "DD-RSH-CAM": 1.0}, {"member": "C", "r²SCAN": 1.0, "HSE06": 1.0, "DD-RSH-CAM": 1.0}, {"member": "Na", "note": "It was also given starting structures that our other runs suggested, which other members may have lacked.", "r²SCAN": -1.0, "HSE06": -1.0, "DD-RSH-CAM": -1.0}, {"member": "Mg", "r²SCAN": 0.0, "HSE06": 0.0, "DD-RSH-CAM": 0.0}, {"member": "Al", "r²SCAN": 1.0, "HSE06": 1.0, "DD-RSH-CAM": 1.0}, {"member": "Si", "r²SCAN": 2.0, "HSE06": 2.0, "DD-RSH-CAM": 2.0}, {"member": "P", "r²SCAN": 1.0, "HSE06": 1.0, "DD-RSH-CAM": 1.0}, {"member": "K", "r²SCAN": -1.0, "HSE06": -1.0, "DD-RSH-CAM": -1.0}, {"member": "Ca", "r²SCAN": 0.0, "HSE06": 0.0, "DD-RSH-CAM": 0.0}, {"member": "Sc", "r²SCAN": 1.0, "HSE06": 1.0, "DD-RSH-CAM": 1.0}, {"member": "Ti", "r²SCAN": 1.0, "HSE06": 1.0, "DD-RSH-CAM": 1.0}, {"member": "V", "r²SCAN": 1.0, "HSE06": 1.0, "DD-RSH-CAM": 1.0}, {"member": "Cr", "r²SCAN": 0.0, "HSE06": 0.0, "DD-RSH-CAM": 0.0}, {"member": "Mn", "r²SCAN": 0.0, "HSE06": 0.0}, {"member": "Fe", "r²SCAN": 0.0, "HSE06": 0.0, "DD-RSH-CAM": 0.0}, {"member": "Co", "r²SCAN": 0.0, "HSE06": 0.0, "DD-RSH-CAM": 0.0}, {"member": "Ni", "r²SCAN": 0.0, "HSE06": 0.0, "DD-RSH-CAM": 0.0}, {"member": "Cu", "r²SCAN": -1.0, "HSE06": -1.0, "DD-RSH-CAM": 0.0}, {"member": "Ga", "r²SCAN": 1.0, "HSE06": 1.0, "DD-RSH-CAM": 1.0}, {"member": "Ge", "r²SCAN": 0.0, "HSE06": 1.0, "DD-RSH-CAM": 2.0}, {"member": "As", "r²SCAN": 1.0, "HSE06": 1.0, "DD-RSH-CAM": 1.0}, {"member": "Sr", "note": "At a charge of +1 the larger supercell gave no usable energy for its lowest state.", "r²SCAN": 0.0, "HSE06": 0.0, "DD-RSH-CAM": 0.0}, {"member": "Y", "r²SCAN": 1.0, "HSE06": 1.0, "DD-RSH-CAM": 1.0}, {"member": "Zr", "r²SCAN": 2.0, "HSE06": 2.0, "DD-RSH-CAM": 2.0}, {"member": "Nb", "r²SCAN": 1.0, "HSE06": 1.0, "DD-RSH-CAM": 1.0}, {"member": "Mo", "r²SCAN": 1.0, "HSE06": 1.0, "DD-RSH-CAM": 1.0}, {"member": "Ru", "r²SCAN": 0.0, "HSE06": 0.0, "DD-RSH-CAM": 0.0}, {"member": "Rh", "r²SCAN": 0.0, "HSE06": 0.0, "DD-RSH-CAM": 0.0}, {"member": "Pd", "r²SCAN": 0.0, "HSE06": -1.0, "DD-RSH-CAM": 0.0}, {"member": "Ag", "r²SCAN": -1.0, "HSE06": -1.0, "DD-RSH-CAM": -1.0}, {"member": "Cd", "r²SCAN": 0.0, "HSE06": 0.0, "DD-RSH-CAM": 0.0}, {"member": "In", "r²SCAN": 1.0, "HSE06": 1.0, "DD-RSH-CAM": 1.0}, {"member": "Sn", "r²SCAN": 1.0, "HSE06": 1.0, "DD-RSH-CAM": 2.0}, {"member": "Sb", "r²SCAN": 1.0, "HSE06": 1.0, "DD-RSH-CAM": 1.0}, {"member": "Ba", "r²SCAN": 0.0, "HSE06": 0.0, "DD-RSH-CAM": 0.0}, {"member": "La", "r²SCAN": 1.0, "HSE06": 1.0, "DD-RSH-CAM": 1.0}, {"member": "Ce", "r²SCAN": 1.0, "DD-RSH-CAM": 1.0}, {"member": "Gd", "note": "Its 4f electrons are held in the core.", "r²SCAN": 1.0, "HSE06": 1.0, "DD-RSH-CAM": 1.0}, {"member": "Er", "note": "Its 4f electrons are held in the core.", "r²SCAN": 1.0, "HSE06": 1.0, "DD-RSH-CAM": 1.0}, {"member": "Hf", "r²SCAN": 2.0, "HSE06": 2.0, "DD-RSH-CAM": 2.0}, {"member": "Ta", "r²SCAN": 1.0, "HSE06": 1.0, "DD-RSH-CAM": 1.0}, {"member": "W", "r²SCAN": 1.0, "HSE06": 1.0, "DD-RSH-CAM": 1.0}, {"member": "Re", "r²SCAN": 1.0, "HSE06": 1.0, "DD-RSH-CAM": 1.0}, {"member": "Ir", "r²SCAN": 0.0, "HSE06": 0.0, "DD-RSH-CAM": 0.0}, {"member": "Pt", "r²SCAN": 0.0, "HSE06": 0.0, "DD-RSH-CAM": 0.0}, {"member": "Au", "r²SCAN": -1.0, "HSE06": -1.0, "DD-RSH-CAM": -1.0}, {"member": "Pb", "r²SCAN": 0.0, "HSE06": 0.0, "DD-RSH-CAM": 0.0}, {"member": "Bi", "r²SCAN": 1.0, "HSE06": 1.0, "DD-RSH-CAM": 1.0}], "agreement": {"all methods": {"on_each_member's_sign": {"agree": 31, "disagree": 0, "too_close_to_tell": 19}, "on_each_pair's_order": {"agree": 750, "disagree": 22, "too_close_to_tell": 452}}, "HSE06 against r²SCAN": {"on_each_member's_sign": {"agree": 31, "disagree": 0, "too_close_to_tell": 18}, "on_each_pair's_order": {"agree": 746, "disagree": 0, "too_close_to_tell": 430}, "mean_difference": 0.0, "mean_absolute_difference_as_percent_of_the_mean_size": 5.9, "mean_absolute_difference_in_changes_between_members_as_percent_of_their_mean_size": 9.6}, "DD-RSH-CAM against r²SCAN": {"on_each_member's_sign": {"agree": 31, "disagree": 0, "too_close_to_tell": 18}, "on_each_pair's_order": {"agree": 724, "disagree": 22, "too_close_to_tell": 430}, "mean_difference": 0.0816, "mean_absolute_difference_as_percent_of_the_mean_size": 11.4, "mean_absolute_difference_in_changes_between_members_as_percent_of_their_mean_size": 18.7}}}, {"quantity": "the distance from the guest to its nearest atom at that charge, in Å", "methods_and_checks": ["It is VASP's, in the first supercell, after a search in PBEsol, and wasn't checked against measurement. Each functional relaxes from the last one's structure, and stops once it's predicted to gain under 8 meV more (16 in r²SCAN, after its first step), so distances may be a few hundredths of an Å off its own minimum, or still the last one's."], "members": [{"member": "Li", "r²SCAN": 2.35}, {"member": "Be", "r²SCAN": 2.17}, {"member": "B", "r²SCAN": 2.0}, {"member": "C", "r²SCAN": 1.78}, {"member": "Na", "note": "It was also given starting structures that our other runs suggested, which other members may have lacked.", "r²SCAN": 2.52}, {"member": "Mg", "r²SCAN": 2.42}, {"member": "Al", "r²SCAN": 2.27}, {"member": "Si", "r²SCAN": 2.16}, {"member": "P", "r²SCAN": 2.26}, {"member": "K", "r²SCAN": 2.69}, {"member": "Ca", "r²SCAN": 2.58}, {"member": "Sc", "r²SCAN": 2.43}, {"member": "Ti", "r²SCAN": 2.38}, {"member": "V", "r²SCAN": 2.34}, {"member": "Cr", "r²SCAN": 2.36}, {"member": "Mn", "r²SCAN": 2.4}, {"member": "Fe", "r²SCAN": 2.34}, {"member": "Co", "r²SCAN": 2.31}, {"member": "Ni", "r²SCAN": 2.29}, {"member": "Cu", "r²SCAN": 2.27}, {"member": "Ga", "r²SCAN": 2.29}, {"member": "Ge", "r²SCAN": 2.52}, {"member": "As", "r²SCAN": 2.41}, {"member": "Sr", "note": "At a charge of +1 the larger supercell gave no usable energy for its lowest state.", "r²SCAN": 2.69}, {"member": "Y", "r²SCAN": 2.55}, {"member": "Zr", "r²SCAN": 2.42}, {"member": "Nb", "r²SCAN": 2.41}, {"member": "Mo", "r²SCAN": 2.37}, {"member": "Ru", "r²SCAN": 2.32}, {"member": "Rh", "r²SCAN": 2.39}, {"member": "Pd", "r²SCAN": 2.39}, {"member": "Ag", "r²SCAN": 2.46}, {"member": "Cd", "r²SCAN": 2.48}, {"member": "In", "r²SCAN": 2.45}, {"member": "Sn", "r²SCAN": 2.55}, {"member": "Sb", "r²SCAN": 2.57}, {"member": "Ba", "r²SCAN": 2.78}, {"member": "La", "r²SCAN": 2.66}, {"member": "Ce", "r²SCAN": 2.63}, {"member": "Gd", "note": "Its 4f electrons are held in the core.", "r²SCAN": 2.57}, {"member": "Er", "note": "Its 4f electrons are held in the core.", "r²SCAN": 2.53}, {"member": "Hf", "r²SCAN": 2.4}, {"member": "Ta", "r²SCAN": 2.39}, {"member": "W", "r²SCAN": 2.32}, {"member": "Re", "r²SCAN": 2.3}, {"member": "Ir", "r²SCAN": 2.38}, {"member": "Pt", "r²SCAN": 2.35}, {"member": "Au", "r²SCAN": 2.38}, {"member": "Pb", "r²SCAN": 2.7}, {"member": "Bi", "r²SCAN": 2.64}]}]}